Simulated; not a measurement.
{"property": "capture of carriers at a defect's level", "host": "hexagonal La₂O₃", "formula": "La2O3", "space_group": "P-3m1", "defect": "Zn on a site of La", "symbol": "Zn_La", "level": "(-1/-2)", "series": ["Capture at the levels of Zn_La in hexagonal La₂O₃", "Capture at the (-1/-2) level of Zn_La in hexagonal La₂O₃, alone and with a neighbouring defect", "Capture at the (-1/-2) level of defects on a site of La in hexagonal La₂O₃", "Capture at the (-1/-2) level of Zn on a cation's site, in several hosts"], "method": "Every value is calculated by DFT, and not measured, in our plane-wave PAW DFT code. Each is under its method's name: the screened hybrid HSE06; DD-r²SCAN, which is r²SCAN with a share of 1/ε∞ = 0.225 of unscreened exact exchange; the middle-range hybrid HISS; or plain r²SCAN, whose gap is too narrow. The cell has 120 sites, on r²SCAN's lattice, with one mean-value k-point and smooth cutoffs centred on 510 eV (HSE06 and HISS) and 540 eV (DD-r²SCAN and r²SCAN). Each charge's start came from a search of many sites, shapes and spins in r²SCAN and HSE06. HSE06 relaxed those starts. To find two states that a downhill path joins, one charge's structure is then given the other charge and relaxed. Each method relaxed both states at those spins, and followed each along the line through the minima, with closed shells kept unpolarised. Lower electronic states were searched for at both minima's structures, and not at the other points. The points take a looser SCF tolerance than the default, which moved a test's energy by under 0.2 meV. Where the carrier leaves its orbital on the defect, the difference of the two curves is extended as a straight line. Levels have Kumagai and Oba's correction (Phys. Rev. B 89, 195205), and count from that method's own band edges. The ions beyond the cell are added, as a second vibration that a point charge displaces, to the relaxation energies, Huang–Rhys factors, light, barriers and cross-sections. Cross-sections follow Alkauskas, Yan and Van de Walle (Phys. Rev. B 90, 075202), on each method's anharmonic curves. All take HSE06's electron–phonon coupling with the bands within 26 meV of the edge, uncorrected for the cell's charge, and a point charge's Sommerfeld factor at HSE06's harmonic mean mass. That analysis is by our own code. There is no spin–orbit coupling, dispersion term, vibrational entropy or narrowing of the gap by vibrations.", "lab_check": {"result": "This kind missed most of the marks that were set before it was compared with measurements. Only its levels passed. The figures are HSE06's, mostly for Si, Ge and GaN, and no gate oxide or silicon nitride was checked.", "levels": "Passed in HSE06 and DD-r²SCAN, and missed in the other two. 55 of 57 were found, and missed by 0.13 eV on average (10% of the gap), and by up to 0.67. DD-r²SCAN's missed by 0.13, HISS's by 0.18 and r²SCAN's by 0.28. Differences within a host missed by 0.14 eV, which is 90% of their mean size, though those over 0.2 eV had the right sign in 93% of pairs. The only three in oxides (Ga₂O₃ and ZnO) were all about 0.4 eV too shallow (34 to 71% of their depth). HSE06's gaps of GaN and AlN are 8% too narrow, and the other hybrids' 5 to 16% too wide. Oxides' gaps may be further off.", "relaxation_energies": "Missed. 20 were too large by 0.17 eV on average (53% of the measured mean), as an offset and not a factor, and the other hybrids' were larger still. In GaN about 0.07 eV of that comes from how the measured ones are defined. Changes within a host were good to 28%, and those over 0.1 eV had the right sign in 96% of pairs. Ten phonon energies were 37% too low, largely as they leave out the ions beyond the cell.", "light": "Missed. All 16 energies were too low, by 0.45 eV on average (17%; DD-r²SCAN's missed by 12% and HISS's by 11%) and by up to 1.3 in ZnO, though changes over 0.2 eV within a host all had the right sign. Ten widths in GaN were within 11% on average, but their order was unreliable.", "cross_sections": "Missed badly. 30 of 44 got a value. The 16 that release under three times their relaxation energy were off by a median factor of 10, and by up to 10⁵. The other 14 were off by a median factor of about 6,000, and by up to 10¹⁰ or more, nearly all too low, as were all 7 at attractive centres.", "barriers": "Missed. The cross-sections' own had a value for only 11, which missed by 0.02 eV on average, or as much as their size. Of the 16 classical barriers on the curves, 8 were under 0.1 eV, and the rest were 0.12 to 2.3 eV. So a high barrier or a small cross-section here doesn't show that the real capture is slow."}, "known_error": "A random sample, of 69 levels of 25 defects, was repeated in HSE06 in a cell about twice as large, at one k-point. In gaps over 2 eV the levels moved by 0.3% of the gap on average, the relaxation energies by 1.5% of their mean and the barriers by 5% of theirs. In narrower gaps those were 1.3%, 7% and 27%, the last mostly in a few cases. Cross-sections typically moved under twofold, but at worst by over 10⁵ (in Ge). By the later, fuller set of those repeats, about one in nine distances between the minima, and one in seven Huang–Rhys factors, moved by 10% or more. Searching 26 crossings in all coordinates changed their barriers by about 20% of their mean, and lowered 5 by over 0.1 eV. In a small cell, VASP's HSE06 repeated 172 sums of the two relaxation energies to 0.3% of their mean in the wider gaps, and to 0.5% in the narrower. In one more it ended in another electronic state, and was 55% higher. A barrier that rests on an extended curve is rough. Searching 47 defects again, with three times the random moves, found a state that was over 0.1 eV lower at 5 of their 154 stable charges (3%), all in oxides.", "definitions": "Q is the mass-weighted distance along the straight line from the higher charge's minimum (x = 0) to the lower's (x = 1). A charge's relaxation energy is its energy at the other's structure above its own minimum. Its phonon energy is from the cell's curvature along Q about that minimum, and its Huang–Rhys factor counts the phonons in its relaxation. A barrier on the curves is the least classical energy at which the two states meet, with the carrier at its band's edge. Tunnelling or a crossing off the line can make a real activation energy far lower, and a repulsive centre's field adds to it. Marcus's is (released − λ)²/4λ, for the mean relaxation energy λ, where the two are within twofold. A capture is inverted if it releases more than the final charge's relaxation energy. Light's energies are vertical ones, between the level and that band's edge. They're given where they lie in the gap and both charges keep the carrier on the defect, and don't show that it glows. A width is at half height, for a Gaussian. It takes one vibration along the line for all those in the cell, and so is narrower than they would give wherever soft and stiff ones both take part. A cross-section is for direct capture by many phonons alone, into one final structure, and is the coefficient over √(3kT/m), with the density-of-states mass. It leaves out capture through excited or hydrogen-like states, other vibrations, Auger capture and light, so a real one can be far larger. The carrier is taken to be in its band, though many oxides trap holes by themselves. A host's atom between the sites, with an empty site beside it, has sometimes just swung aside by about 1 Å, with its bonds whole. A small v is a vacancy.", "notes_with_values_in_HSE06_unless_they_name_another_method": ["In this host HSE06 traps a hole with no defect, about 0.29 eV from its band's edge. So a defect binds one only by as much as its level is deeper than that.", "Some of these results are doubtful; see the notes after them."], "band_gap_eV": {"HSE06": 5.24, "DD-r²SCAN": 6.03, "HISS": 5.89, "r²SCAN": 4.23}, "level_above_valence_band_eV": {"HSE06": 4.89, "DD-r²SCAN": 5.45, "HISS": 5.62, "r²SCAN": 4.18}, "distance_between_the_minima_u½Å": {"HSE06": 6.55, "DD-r²SCAN": 6.47, "HISS": 6.48, "r²SCAN": 6.35}, "longest_move_of_an_atom_Å": {"HSE06": 0.7, "DD-r²SCAN": 0.69, "HISS": 0.69, "r²SCAN": 0.68}, "part_of_each_relaxation_energy_from_ions_beyond_the_cell_eV": 0.31, "states": [{"charge": -1, "net_spin_μB": 0, "structure_in_HSE06": "One Zn lies 0.77 Å from a 7-fold site of La, with 4 O at 2.00 to 2.13 Å.", "relaxation_energy_eV": {"HSE06": 1.6, "DD-r²SCAN": 1.68, "HISS": 1.72, "r²SCAN": 1.51}, "phonon_energy_meV": {"HSE06": 27, "DD-r²SCAN": 29, "HISS": 29, "r²SCAN": 27}, "Huang_Rhys_factor": {"HSE06": 53.0, "DD-r²SCAN": 53.0, "HISS": 54.0, "r²SCAN": 49.0}}, {"charge": -2, "net_spin_μB": 1, "structure_in_HSE06": "One Zn lies on a 7-fold site of La, with 3 O at 2.13 to 2.14 Å. Of the host's other atoms, these have drawn together: O–La from 3.68 to 2.62 Å.", "relaxation_is_a_rough_one_from_an_extended_curve_in": "HSE06, DD-r²SCAN, HISS and r²SCAN", "relaxation_energy_eV": {"HSE06": 1.12, "DD-r²SCAN": 1.19, "HISS": 1.42, "r²SCAN": 1.04}, "phonon_energy_meV": {"HSE06": 18, "DD-r²SCAN": 19, "HISS": 19, "r²SCAN": 17}, "Huang_Rhys_factor": {"HSE06": 50.0, "DD-r²SCAN": 52.0, "HISS": 63.0, "r²SCAN": 48.0}}], "electron_capture": {"reaction": "Zn_La(-1) + e⁻ → Zn_La(-2)", "centre": "repulsive", "energy_released_eV": {"HSE06": 0.35, "DD-r²SCAN": 0.58, "HISS": 0.27, "r²SCAN": 0.05}, "barrier_rests_on_an_extended_curve_in": "HSE06, DD-r²SCAN, HISS and r²SCAN", "Marcus's_barrier_eV": {"HSE06": 0.19, "DD-r²SCAN": 0.13, "HISS": 0.27, "r²SCAN": 0.29}, "absorbed_light_that_frees_the_carrier_eV": {"HSE06": 1.95, "DD-r²SCAN": 2.26, "HISS": 1.99, "r²SCAN": 1.56}, "doubts_on_the_cross_section": "The coupling along the line is very weak, as it is where symmetry forbids it, so other vibrations, or a band just past the edge, may carry the capture.", "direct_multiphonon_cross_section_at_300_K_cm²": {"HSE06": 9.1e-22, "DD-r²SCAN": 2.3e-20, "HISS": 1.6e-23, "r²SCAN": 1.3e-23}, "its_range_among_the_hybrids_in_decades": 3.2, "in_HSE06": {"coupling_eV_per_u½Å": 0.0007, "coupling_taken_at": "Zn_La(-2)", "Sommerfeld_factor_at_300_K": 0.052, "coefficient_at_300_K_cm³_per_s": 1e-14, "cross_section_cm²": {"150 K": "under 1e-24", "450 K": 1.3e-20}, "its_activation_energy_near_300_K_eV": 0.2}}, "hole_capture": {"reaction": "Zn_La(-2) + h⁺ → Zn_La(-1)", "centre": "attractive", "energy_released_eV": {"HSE06": 4.89, "DD-r²SCAN": 5.45, "HISS": 5.62, "r²SCAN": 4.18}, "barrier_on_the_curves_eV": {"HSE06": "over 2.5", "DD-r²SCAN": "over 2.5", "HISS": "over 2.5"}, "Marcus's_barrier_eV": {"HSE06": 2.29, "DD-r²SCAN": "over 2.5", "HISS": "over 2.5", "r²SCAN": 1.66}, "emitted_light_eV": {"HSE06": 3.28, "DD-r²SCAN": 3.77, "HISS": 3.9, "r²SCAN": 2.67}, "its_width_at_0_K_eV": {"HSE06": 0.45, "DD-r²SCAN": 0.46, "HISS": 0.47, "r²SCAN": 0.44}, "doubts_on_the_cross_section": "In HSE06 the capture releases over three times its relaxation energy, where one vibration gives far too little, and other routes usually take over. An attractive centre often captures much faster through its hydrogen-like states.", "direct_multiphonon_cross_section_at_300_K_cm²": {"HSE06": "under 1e-24", "DD-r²SCAN": "under 1e-24", "HISS": "under 1e-24", "r²SCAN": "under 1e-24"}, "in_HSE06": {"coupling_eV_per_u½Å": 0.014, "coupling_taken_at": "Zn_La(-2)", "Sommerfeld_factor_at_300_K": 17.0}}, "agreement_between_methods": {"the_level_lies": {"in the gap's upper half": "HSE06, DD-r²SCAN, HISS and r²SCAN"}, "the_lower_barrier_on_the_curves_is": {"the electron's": "HSE06, DD-r²SCAN, HISS and r²SCAN"}, "the_electron's_capture_is": {"not inverted": "HSE06, DD-r²SCAN, HISS and r²SCAN"}, "the_hole's_capture_is": {"inverted": "HSE06, DD-r²SCAN, HISS and r²SCAN"}, "range_of_λ_among_the_hybrids_as_percent_of_its_mean": 14}, "atoms_in_HSE06": {"orbital_that_takes_the_carrier": "By Löwdin's projections at x = 0.5 and one k-point, which can make like atoms differ, it has 30% on Zn1 (mostly s), 9% on La4 (mostly d), 9% on La6 (mostly d) and 9% on La5 (mostly d), and 5% on the half of the atoms that is furthest from the defect.", "bonds_and_near_distances_that_change_most_Å_from_-1_to_-2": ["O4–Zn1 2.129 → 3.371", "O4–La7 3.236 → 2.625", "O3–Zn1 1.999 → 2.137", "O2–Zn1 1.998 → 2.136", "O1–Zn1 1.996 → 2.133", "La2–O9 2.839 → 2.956"], "columns": "atom | place at x = 0, in Å from the defect's middle | move to x = 1, in Å | moments at x = 0 and 1, in μB | Bader charges likewise", "nearest_atoms": ["Zn1 | 0.00 0.00 0.00 | 0.00 0.00 -0.70 | 0.00 0.39 | 1.29 0.77", "O1 | 0.00 2.00 -0.06 | 0.00 0.02 0.05 | 0.00 0.04 | -1.39 -1.39", "O2 | -1.73 -1.00 -0.07 | -0.02 -0.01 0.05 | 0.00 0.04 | -1.39 -1.39", "O3 | 1.73 -1.00 -0.07 | 0.02 -0.01 0.05 | 0.00 0.04 | -1.39 -1.39", "O4 | 0.00 -0.01 2.13 | 0.00 0.00 0.54 | 0.00 0.00 | -1.40 -1.40", "La1 | 0.00 2.30 2.41 | 0.00 -0.01 -0.03 | 0.00 0.01 | 2.13 2.12", "La2 | -2.00 -1.15 2.40 | 0.01 0.01 -0.03 | 0.00 0.01 | 2.12 2.11", "La3 | 2.00 -1.15 2.40 | -0.01 0.00 -0.03 | 0.00 0.01 | 2.12 2.11", "O5 | 2.25 1.31 -2.37 | 0.06 0.05 0.04 | 0.00 0.03 | -1.45 -1.45", "O6 | -2.25 1.31 -2.37 | -0.06 0.05 0.04 | 0.00 0.03 | -1.45 -1.45", "O7 | 0.00 -2.63 -2.35 | 0.00 -0.10 0.04 | 0.00 0.03 | -1.45 -1.45", "La4 | 0.00 2.24 -3.73 | 0.00 -0.04 0.03 | 0.00 0.08 | 2.15 2.12", "La5 | -1.97 -1.14 -3.75 | 0.01 -0.01 0.01 | 0.00 0.07 | 2.15 2.12", "La6 | 1.97 -1.14 -3.75 | -0.01 -0.01 0.01 | 0.00 0.07 | 2.15 2.12", "O8 | -2.11 1.21 3.91 | -0.14 0.08 0.04 | 0.00 0.00 | -1.47 -1.45", "O9 | 0.00 -2.43 3.96 | 0.00 -0.16 0.04 | 0.00 0.00 | -1.47 -1.45", "La7 | 0.00 -0.03 5.37 | 0.00 -0.01 -0.07 | 0.00 0.00 | 2.12 2.13"]}, "curves_in_HSE06": {"columns": "x | Q in u½Å | the cell's energy in eV above its own minimum, of Zn_La(-1) | of Zn_La(-2). Brackets mark a point that the curve leaves out, as one charge's electrons are changing their state there or before it, and a dash one that wasn't obtained.", "points": ["-0.49 | -3.21 | 2.707 | (3.173)", "-0.41 | -2.69 | 1.477 | (1.948)", "-0.31 | -2.01 | 0.615 | (1.090)", "-0.27 | -1.76 | 0.422 | (0.898)", "0.00 | 0.00 | 0.000 | (0.481)", "0.17 | 1.09 | 0.063 | (0.512)", "0.33 | 2.18 | 0.200 | 0.449", "0.50 | 3.27 | 0.385 | 0.306", "0.67 | 4.36 | 0.622 | 0.155", "0.83 | 5.46 | 0.921 | 0.043", "1.00 | 6.55 | 1.294 | 0.000", "1.31 | 8.56 | 2.211 | 0.180", "1.55 | 10.16 | 3.189 | 0.632", "1.79 | 11.75 | 4.457 | 1.439", "2.02 | 13.26 | 6.047 | 2.656"]}, "host_crystal": {"primitive_cell_Å": ["3.9352 0.0000 0.0000", "-1.9676 3.4080 0.0000", "0.0000 0.0000 6.1270"], "supercell_matrix": [[2, 4, 0], [2, -2, 0], [-1, -2, -2]], "nearest_image_Å": 13.6, "means_over_directions_in_r²SCAN": {"optical_permittivity": 4.45, "static_permittivity": 26.2, "mean_longitudinal_optical_phonon_meV": 64}, "masses_of_one_band_and_valley_in_HSE06": {"electron": {"density_of_states": 1.0, "harmonic_mean": 1.0}, "hole": {"density_of_states": 2.3, "harmonic_mean": 1.9}}}, "notes_on_the_results": {"notes_with_values_in_HSE06_unless_they_name_another_method": ["Zn_La(-2) is never the lowest charge (a negative U), by at least 0.33 eV: -1 and -3 are equal at 4.56 eV from the valence band's edge.", "In HSE06, DD-r²SCAN, HISS and r²SCAN an atom moves by over 0.6 Å, so one straight vibration describes the change only roughly.", "With no defect, this host traps electrons in HSE06, and this level is little deeper than that, if at all. "]}, "run_times": ["HSE06 relaxation and search for lower electronic states in our DFT code, 3 runs (120 atoms): 21 to 25 s each on one H100.", "HSE06 in our DFT code: both charges' relaxations, the points of both curves, and the searches for lower electronic states (120 atoms): 182 s on one H100.", "HSE06 relaxation of the perfect supercell, and band edges in the primitive cell, in our DFT code (120 atoms): 19 s on one H200.", "HSE06 electron–phonon couplings with the band edges in our DFT code (120 atoms): 130 s on one H100.", "DD-r²SCAN in our DFT code: both charges' relaxations, the points of both curves, and the searches for lower electronic states (120 atoms): 226 s on one H100.", "DD-r²SCAN relaxation of the perfect supercell, and band edges in the primitive cell, in our DFT code (120 atoms): 19 s on one H200.", "HISS in our DFT code: both charges' relaxations, the points of both curves, and the searches for lower electronic states (120 atoms): 226 s on one H100.", "HISS relaxation of the perfect supercell, and band edges in the primitive cell, in our DFT code (120 atoms): 31 s on one H200.", "r²SCAN in our DFT code: both charges' relaxations, the points of both curves, and the searches for lower electronic states (120 atoms): 4,931 s on 32 vCPUs (Intel Xeon).", "r²SCAN relaxation of the perfect supercell, and band edges in the primitive cell, in our DFT code (120 atoms): 18 s on 32 vCPUs (AMD EPYC)."]}